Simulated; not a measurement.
{"formula": "YInF6", "space_group": "Fm-3m", "property": "point defect", "of": {"defect": "Y on In's site"}, "method": {"name": "r²SCAN supercell at one k-point, searched from several starting structures in PBEsol, corrected for its size, and set against HSE06's band edges", "program": "VASP 6.6.1, with our DFT code for the band edges and the permittivity, and pydefect 0.10.1 for the correction"}, "notes": ["An electron that might trap itself beside it wasn't sought. Only the nearest neighbours are listed, so longer bonds may be left out.", "The remaining notes are on the crystal's structure and ground state.", "The gap of a halide in r²SCAN is typically 25 to 35% too narrow, by our tests."], "caution": "Some of these results are doubtful; see the notes after them.", "structure": {"cell": {"a": 8.488}, "sites": [["Y", "4a", 0, 0, 0], ["In", "4b", 0.5, 0.5, 0.5], ["F", "24e", 0.2558, 0, 0]], "relaxed_in": "r²SCAN", "starting_structure": "a calculated one from the Alexandria database"}, "values": {"stable_charges": null, "transition_levels": null, "formation_energy_with_fermi_level_at_valence_band_top_eV": null, "formation_energy_with_fermi_level_in_mid_gap_eV": null}, "ground_state": {"method": "r²SCAN", "program": "our DFT code", "energy_above_hull_meV_per_atom": 53, "magnetic_order": "none"}, "notes_on_the_results": {"notes": ["Charges from +2 to −2 were calculated, in a supercell of 48 atoms whose images lie 10.4 Å apart. There, at one mean-value k-point, away from Γ, VASP relaxed 14 defect structures with PBEsol, and then, with r²SCAN, the best at each charge that the defect held. A relaxation stops, often at its first step in the second functional, once it is predicted to gain under 4 meV more in the first or 8 meV in the second, and that gain is counted. One that runs out of steps may have up to 50 meV left. The size correction (after Kumagai and Oba) uses a static permittivity of 5.5.", "The band edges are HSE06's, by our DFT code, 8.3 eV apart. Aligned by the mean electrostatic potential, HSE06's valence-band top lies 1.10 eV below r²SCAN's, and its conduction-band bottom 0.31 eV above r²SCAN's, whose gap is 6.89 eV with the supercell's settings. Unless it is said below, a deep level stays put while those edges move, so its depth changes by that edge's shift.", "The defect's levels aren't settled, since at a charge of +2 and −2 the whole cell rearranged. Started from the same rearrangement, the perfect supercell gains nothing that matters in PBEsol, so the rearrangement is the defect's own, and reaches too far for this cell.", "The study goes on without counting those runs of the defect, so none of the numbers below is settled. That leaves no calculated state at a charge of +2 and −2, though one there may be stable. It may lie far lower, so any formation energy below may be far too high, and any charge beyond those that were calculated is a guess. As the Fermi level rises through the gap, the defect's charge goes from +1 to 0. (+1/0) lies 1.81 eV above the valence-band top and 6.48 eV below the conduction-band bottom: its hole traps itself on a pair of F that were 3.04 Å apart. That comes from the closed shell's own orbital, counted from the band edge, which avoids the self-interaction that spreads such a carrier. This level moves with that edge, so HSE06's shift is no part of its depth. This study doesn't try the perfect crystal, which may trap a hole as deeply by itself.", "At a charge of 0, it has 6 F at 2.16 Å, where In had 6 F at 2.07 Å. At a charge of +1 the defect has the trapped hole. It is shared by two F, which close from 3.04 to 2.03 Å and hold 60% and 34% of its orbital.", "Formation energy, not settled: 0.44 eV with the Fermi level in mid-gap (−1.37 eV at the valence-band top and 0.44 eV at the conduction-band bottom), under the conditions of growth that favour the defect most, with chemical potentials, counted from the elements at 0 K, of −6.73 eV for Y and 0.00 eV for In, in equilibrium with solid InF₃ from the Materials Project and solid YF₃ from the Materials Project. Where the energy is below zero, the defect would form until it had moved the Fermi level. These energies put the crystal 53 meV per atom above its competing phases of other formulas, so it is taken as level with them, which narrows the chemical potentials' range or fixes them.", "At a charge of +1 the defect can capture an electron from the conduction-band bottom, which frees 6.48 eV. Its luminescence isn't settled, since its levels aren't, so these numbers are only for information. The atoms then move, by 6.0 amu^½ Å in mass-weighted distance, and give 2.86 eV to phonons, so the emission peaks at 3.62 eV. Of that relaxation, 0.62 eV is the correction for the cell's size, mostly for the ions' polarisation beyond it. The motion and its forces are only those within the cell. By the forces that set off that motion, the phonons' mean energy is 49 meV, and so the Huang–Rhys factor is 58. That makes the band 0.88 eV wide at half its height in the cold, and 1.03 eV at 300 K. The two states' parabolas cross 1.1 eV up, which is the classical barrier to capture without light. Any error in HSE06's gap passes into these energies.", "At a charge of +2 and −2 at least one starting structure didn't settle, or rearranged the whole cell, and is left out.", "These further numbers aren't settled. States at a charge of +2 and −2 aren't counted, since the whole cell rearranged. If they are counted, then by r²SCAN's own states, at +2, 0 and −2, without the trapped one, (+2/0) lies 0.39 eV above the valence-band top, and (0/−2) lies 0.77 eV below the conduction-band bottom."], "on_the_method": {"known_error": "This sort of defect wasn't checked systematically, but donors' levels deeper than 0.1 eV were 0.4 eV from measured ones on average, and anion vacancies' 0.6 eV; formation energies were 0.5 eV off for Schottky and Frenkel pairs, nearly all in halides, and a like calculation of neutral oxygen vacancies was 0.8 eV off."}}, "run_times": {"this_property": ["Our DFT code, r²SCAN single point (8 atoms, 4×4×4 k-mesh): 7 s on 4 vCPUs (Intel Xeon).", "Our DFT code, HSE06 single point (8 atoms, 3×3×3 k-mesh): 4 s on 16 vCPUs (AMD EPYC).", "Our DFT code, r²SCAN single point with band energies (8 atoms, 5×5×5 k-mesh, bands at 4 k-points): 8 s on 4 vCPUs (Intel Xeon).", "Our DFT code, r²SCAN DFPT Γ-point phonons, permittivity and Born charges with their ground state (8 atoms, 4×4×4 k-mesh, further k-points of its own for the field's response): 26 s on 4 vCPUs (AMD EPYC).", "pydefect, finite-size charge corrections, 19 runs: 1 to 3 s each on 4 vCPUs, summing to 41 s.", "Its runs, timed or not, include those on the perfect crystal, and any on an element, but not those behind its hull of competing phases."]}}